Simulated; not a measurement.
{"formula": "CaCO3", "space_group": "Pnma", "property": "an insulator's onset of absorption, refractive index and limiting solar efficiency", "method": {"name": "an absorption spectrum, starting from the crystal as relaxed in r²SCAN", "program": "dft", "settings": {"gap": "own", "wavelength": 589, "thickness": 500}, "run_in": "r²SCAN", "by_quantity": ["optical gap: r²SCAN with independent particles and r²SCAN's gap, where absorption reaches 1 per μm", "birefringence: r²SCAN with independent particles and r²SCAN's gap, at 589 nm; in size", "birefringence: r²SCAN with independent particles and r²SCAN's gap, at long wavelengths; in size", "electronic permittivity: r²SCAN with independent particles and r²SCAN's gap; a mean over directions", "refractive index: r²SCAN with independent particles and r²SCAN's gap, at 589 nm; a mean over directions", "refractive index: r²SCAN with independent particles and r²SCAN's gap, at long wavelengths; a mean over directions"], "in_general": "Direct transitions are summed as independent particles, usually on r²SCAN's bands, and all are moved by one shift, to the chosen method's least direct gap. Excitons, local fields, phonons and spin–orbit coupling are left out. Abbe numbers are typically a quarter too high, and absorption near the edge is often only half the measured. The DFT code gives the shifted dielectric function and the gap's transitions, from few k-points, since it interpolates by k·p theory. Our own scripts work out the absorption, indices, Kane energy and a film's limiting efficiency under NREL's ASTM G173 spectrum."}, "notes": ["Local fields, which are strong in a molecule or a molecular ion, would lower the index most along its bonds, and can halve the birefringence."], "values": {"photon_energy_at_which_absorption_reaches_1_per_μm_in_eV": "5.74 (0.84 eV above the gap)", "height_of_the_onset_of_absorption_above_the_band_gap_in_eV": 0.84, "Kane_energy_of_the_transition_across_the_least_direct_gap_in_eV": 0.0, "spread_of_the_onset_of_absorption_between_polarisations_in_eV": 1.54, "absorption_coefficient_at_589_nm_in_per_μm": 0, "limiting_solar_efficiency_of_a_film_500_nm_thick_in_%": 0, "refractive_index_at_589_nm": 1.74, "refractive_index_at_589_nm_if_that_lies_below_the_direct_gap": 1.74, "long-wave_refractive_index_by_independent_particles": 1.72, "electronic_permittivity_by_independent_particles": 2.96, "birefringence_at_589_nm": 0.212, "birefringence_at_589_nm_if_that_lies_below_the_direct_gap": 0.212, "long-wave_birefringence_by_independent_particles": 0.198, "Abbe_number": 48.6}, "structure": {"cell": {"a": 5.695, "b": 4.956, "c": 7.945}, "sites": [["Ca", "4c", 0.2404, 0.25, 0.0848], ["C", "4c", 0.0866, 0.25, 0.7377], ["O", "4c", 0.0972, 0.25, 0.5769], ["O", "8d", 0.0884, 0.0258, 0.8195]], "relaxed_in": "r²SCAN", "starting_structure": "a measured one from the Crystallography Open Database"}, "notes_on_the_results": {"notes": ["Optical spectrum by independent particles, in the DFT code with r²SCAN, without excitons, local fields, phonons or spin–orbit coupling. The least direct gap is the same as in r²SCAN, 4.91 eV. That is also its band gap, to within 0.02 eV.", "The transition across r²SCAN's least direct gap, at Γ, is forbidden or nearly so: its Kane energy 2|p|²/m is under 0.01 eV. The first one at that point whose mean Kane energy is 1 eV or more lies 1.83 eV higher.", "Averaged over polarisations, absorption reaches 1 per μm (10⁴ cm⁻¹) at 5.74 eV, which is 0.84 eV above the band gap of 4.90 eV, and 10 per μm at 7.07 eV. At 589 nm (2.10 eV) there is none. Direct absorption that is under 1 per μm, but can still matter in a thick piece, begins at the least direct gap of 4.91 eV.", "Some polarisation reaches 1 per μm at 5.26 eV, and at 6.80 eV all of them do, a spread of 1.54 eV. By axis, it is first reached at 6.80 eV along a, 5.26 eV along b and 5.76 eV along c. In between, the strongest absorption falls back to 1.8 per μm, at 6.59 eV.", "Up to 12 eV, the mean ε₂ has peaks of 0.22 at 6.2 eV and 5.9 at 7.9 eV.", "With the ions held, the mean permittivity is 2.96 in the static limit, for a long-wave index of 1.72 and a birefringence of 0.198. At 589 nm the mean refractive index is 1.74 (1.60 along a, 1.81 along b and 1.81 along c), with a birefringence of 0.212. The mean index rises by 0.0153 from 656 to 486 nm, for an Abbe number of 48.6.", "So wide a gap takes little sunlight: a film 500 nm thick would have a limiting efficiency of 0.0%."]}, "run_times": {"this_calculation": ["r²SCAN single point with independent-particle optics, 2 runs (20 atoms, 72 k-points): 10 s (1 k-point for the optics, 55 empty bands) and 6.2 min (73 empty bands) on 4 vCPUs."]}}